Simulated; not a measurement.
{"formula": "C10H22MnN4O16P4", "space_group": "P-1", "property": "band gap", "method": {"name": "HSE06, without phonons or spin–orbit coupling", "program": "dft"}, "notes": ["The least direct gap is taken within one spin.", "HSE06's band edges were sought on its k-mesh, at points where the ground state's bands lie at or near their edges, and where its own levels pointed to a narrower gap. So a place that symmetry doesn't fix is usually taken from those bands, and is only rough.", "Excitations within a partly filled d shell can absorb light far below this gap.", "Coordinates of k are in the reciprocal axes of the conventional cell.", "The remaining notes are on the crystal's structure and ground state.", "r²SCAN+U+rVV10 can choose the wrong magnetic order, or give one to a crystal that really has none."], "caution": "The crystal's structure or ground state is in some doubt; see the notes after the results.", "structure": {"cell": {"a": 7.197, "b": 8.69, "c": 9.412, "alpha": 105.26, "beta": 108.71, "gamma": 98.05}, "sites": [["N", "2i", 0.1625, 0.9215, 0.4184], ["N", "2i", 0.2504, 0.8429, 0.624], ["H", "2i", 0.0128, 0.624, 0.5365], ["H", "2i", 0.0143, 0.6836, 0.9992], ["H", "2i", 0.095, 0.2807, 0.7324], ["H", "2i", 0.1631, 0.9936, 0.3457], ["H", "2i", 0.2465, 0.7554, 0.0408], ["H", "2i", 0.26, 0.8094, 0.834], ["H", "2i", 0.323, 0.5373, 0.3873], ["H", "2i", 0.3468, 0.5288, 0.0316], ["H", "2i", 0.3911, 0.4561, 0.6469], ["H", "2i", 0.4191, 0.0702, 0.6275], ["H", "2i", 0.4711, 0.9524, 0.8481], ["Mn", "1a", 0, 0, 0], ["C", "2i", 0.0262, 0.7761, 0.3816], ["C", "2i", 0.0804, 0.7271, 0.5117], ["C", "2i", 0.2969, 0.9606, 0.5653], ["C", "2i", 0.3668, 0.8327, 0.7776], ["C", "2i", 0.482, 0.6966, 0.7711], ["P", "2i", 0.3452, 0.2859, 0.3369], ["P", "2i", 0.3803, 0.2763, 0.016], ["O", "2i", 0.1174, 0.7845, 0.0338], ["O", "2i", 0.1895, 0.1235, 0.2482], ["O", "2i", 0.2302, 0.1119, 0.9382], ["O", "2i", 0.2302, 0.4264, 0.3219], ["O", "2i", 0.2622, 0.4157, 0.0137], ["O", "2i", 0.3366, 0.5417, 0.6991], ["O", "2i", 0.4626, 0.6991, 0.0567], ["O", "2i", 0.4693, 0.3117, 0.5084]], "relaxed_in": "r²SCAN+U+rVV10 (U = 1.7 eV on Mn)", "starting_structure": "a measured one from the Crystallography Open Database"}, "values": {"band_gap_eV": 4.76, "gap_type": "between opposite spins", "valence_top_at": "zone-boundary point k = (0, 0, 0.5)", "conduction_bottom_at": "near k = (0.23, 0.33, 0.07)", "least_direct_gap_eV": 4.78, "least_direct_gap_at": "Γ", "sizes_of_the_largest_moments_within_atomic_spheres_μB": {"Mn": 4.26}}, "ground_state": {"method": "r²SCAN+U+rVV10", "program": "dft", "energy_above_hull_meV_per_atom": 195, "band_gap_eV": 3.57, "magnetic_order": "ferromagnetic", "kind_of_order_is_decided_in_this_method": false}, "notes_on_the_results": {"notes": ["The valence top is in the majority spin, and the conduction bottom in the other.", "The remaining notes are on the crystal's structure and ground state.", "The magnetic order is undecided, since the lowest states are too close to rank with confidence. The spins lie 7.2 Å or more apart and hardly couple, so they would be paramagnetic at all but the lowest temperatures."], "on_the_method": {"known_error": "We have no test on such salts of divalent manganese, and in our tests on ten ionic halides without moments, to which it gave 4 to 6 eV, HSE06 was 1.1 to 2.6 eV narrower than the measured band gap."}}, "run_times": {"this_property": ["HSE06 single point with band energies (57 atoms, 12 k-points, bands at 7 k-points, spin-polarised): 52 s on 16 vCPUs (AMD EPYC)."]}}